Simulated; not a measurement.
{"material": "amorphous Si₈₈H₁₂ at 2.144 g/cm³", "nominal_atomic_percent": {"H": 12.0, "Si": 88.0}, "how_its_cells_were_made": "Learned potentials (NEPs) cooled 6 melts of about 109 atoms (starting temperature 2100 to 2400 K) at 4.5 to 21 K/ps, at the stated density. Of several coolings of each, the amorphous one of lowest energy was annealed by the learned potential PET-MAD. The amorphous ones were 6 from NEP89. VASP, in r²SCAN+rVV10 without spin, then relaxed each glass's atoms at 0 K. Springs hindered gas molecules from forming while it was hot. The density is an input. So fast a quench leaves far more dangling bonds than a real film has, and the composition may really crystallise or unmix.", "cell": "Number 6 of 6. One cell's values scatter about the glass's.", "atoms_in_the_cell": {"H": 12, "Si": 93}, "structure": {"method": "A learned potential's quench, last relaxed in r²SCAN+rVV10 by our DFT code.", "cubic_cell_side_angstrom": 12.667, "positions_angstrom": {"H": [[8.32, 4.83, 6.57], [7.73, 3.04, 2.03], [0.36, 3.45, 0.32], [8.99, 4.61, 3.82], [9.3, 1.67, 0.97], [11.67, 2.41, 7.94], [10.05, 5.61, 7.68], [0.88, 5.52, 8.69], [10.54, 3.45, 3.17], [8.78, 2.53, 3.77], [11.54, 4.89, 12.09], [12.14, 0.95, 11.05]], "Si": [[1.71, 5.72, 5.13], [6.66, 5.47, 0.35], [5.83, 7.33, 5.53], [12.3, 6.15, 2.26], [7.16, 5.42, 10.65], [2.78, 9.63, 1.38], [6.8, 8.9, 11.04], [6.84, 0.57, 7.66], [5.27, 5.71, 7.08], [7.67, 12.39, 3.16], [5.35, 11.96, 3.15], [7.0, 8.87, 6.81], [9.19, 10.26, 8.78], [11.43, 12.27, 2.45], [9.75, 11.0, 6.6], [7.67, 0.1, 11.07], [1.85, 3.26, 0.28], [3.72, 4.36, 9.97], [2.07, 7.95, 5.55], [0.62, 12.66, 11.2], [6.53, 2.24, 6.06], [4.94, 0.8, 9.01], [3.93, 11.28, 6.61], [6.15, 11.0, 7.48], [1.54, 12.47, 9.03], [8.51, 6.77, 1.25], [9.97, 7.57, 12.21], [3.56, 7.53, 2.18], [5.19, 6.09, 9.39], [12.04, 10.86, 5.99], [7.21, 8.46, 2.23], [8.69, 9.4, 5.33], [4.54, 6.55, 0.2], [6.09, 1.64, 12.24], [7.45, 3.48, 9.38], [8.68, 6.03, 3.48], [0.83, 1.48, 5.44], [11.46, 10.11, 9.39], [0.58, 9.42, 4.54], [8.65, 11.35, 12.66], [4.45, 2.73, 5.17], [3.05, 0.74, 5.71], [3.38, 4.51, 6.3], [4.3, 0.16, 12.51], [9.92, 7.49, 4.86], [12.22, 4.92, 5.71], [6.92, 10.83, 9.76], [2.53, 10.44, 8.35], [3.42, 9.75, 10.38], [2.09, 0.9, 0.13], [1.22, 6.91, 11.58], [1.56, 8.44, 7.72], [1.7, 9.23, 11.95], [8.45, 7.34, 10.42], [0.93, 2.49, 3.36], [12.4, 10.46, 11.52], [2.34, 3.54, 8.19], [8.14, 1.49, 4.61], [1.9, 5.97, 2.78], [4.07, 8.27, 4.4], [8.52, 1.35, 9.23], [1.12, 0.35, 2.24], [2.82, 5.17, 11.94], [4.75, 7.87, 10.83], [11.63, 8.15, 3.41], [11.82, 4.12, 3.49], [8.74, 8.08, 8.22], [11.87, 6.25, 12.59], [11.72, 0.1, 4.73], [2.57, 3.81, 2.39], [6.46, 3.29, 1.29], [4.71, 11.72, 10.53], [6.39, 6.52, 3.42], [7.1, 4.21, 7.17], [1.91, 10.89, 3.2], [4.0, 10.55, 4.42], [10.45, 9.84, 0.01], [0.28, 3.12, 7.05], [10.67, 10.02, 2.33], [8.49, 10.17, 3.22], [10.58, 1.02, 8.02], [10.79, 6.59, 6.83], [9.8, 0.61, 5.91], [5.39, 2.7, 10.25], [4.75, 10.96, 1.12], [12.21, 11.9, 8.07], [11.95, 8.14, 8.18], [6.74, 9.92, 0.47], [0.9, 6.89, 9.3], [9.3, 0.3, 1.56], [2.97, 1.34, 8.0], [3.72, 0.94, 3.26], [4.69, 3.08, 2.87]]}}, "density": {"method": "It's an input.", "g_per_cm3": 2.14}, "pressure": {"method": "The static pressure at that density, in r²SCAN+rVV10 by our DFT code.", "known_error": "It was within 1.5 GPa of VASP's in 19 films. It depends on the quench, and isn't a prediction of a deposited film's stress.", "gpa": 0.6}, "thermal_conductivity": {"method": "Calculated by the harmonic theory of Allen and Feldman, in r²SCAN+rVV10 without spin, by our plane-wave PAW DFT code. That relaxed the cell's atoms again at its volume, to 0.003 eV/Å, and found its force constants by perturbation theory, at 500 eV and the k-point (¼, ¼, ¼). They were interpolated to 4×4×4 wavevectors. The long-ranged forces of the Born charges are left out in this cell, where the filled and empty levels at that k-point, which may be a defect's, lie within 0.5 eV, and the levels there are smeared by 0.05 eV. A mode's diffusivity sums its couplings to the others by the heat flux, and we gave that sum's delta function a Gaussian's standard deviation of 1.1 meV, which is four spacings of the lower half of the modes. The modes have Bose–Einstein statistics, and the structure is frozen at every temperature. Anharmonicity, the long free paths of sound waves, any electrons' heat and a film's interfaces are left out.", "known_error": "It failed its check, and can read far too low. For 17 films of silicon nitride, silicon and carbon at room temperature, it gave a median 0.7 of the measured value, and 0.4 to 1.0 for eight in ten. It told them apart no better than one constant does. Hydrogenated silicon came out at a third of the measured value, and a bulk diamond-like carbon at under a tenth. Three carbon films read 0.8 to 1.5 at room temperature, and 0.4 to 0.9 at 100 K.", "cautions": ["Some of these results are doubtful; see the notes after them."], "at_300_k_w_per_m_k": 0.596, "along_x_y_and_z_at_300_k_w_per_m_k": [0.556, 0.598, 0.632], "by_temperature_w_per_m_k": {"100 K": 0.364, "150 K": 0.472, "200 K": 0.535, "250 K": 0.572, "300 K": 0.596, "400 K": 0.622, "500 K": 0.635, "600 K": 0.642}, "notes_on_the_results": {"cautions": ["In this cell, halving or doubling the Gaussian changes the value at 100 K by 12%."]}}, "run_times": ["r²SCAN+rVV10 relaxation, perturbation theory and Allen–Feldman sums in our DFT code (105 atoms): 1,398 s on 16 vCPUs (AMD EPYC)."]}